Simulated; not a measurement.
{"formula": "LiMnIn2Br5", "space_group": "Cmc2_1", "property": "refractive index and optical absorption", "method": {"name": "r²SCAN+U+rVV10 by independent particles, moved to HSE06's gap, without excitons, local fields, phonons or spin–orbit coupling", "program": "dft", "known_error": "We have no test on magnets, and in our tests on 54 other crystals with direct gaps over 1.2 eV, it missed the refractive index measured below the gap by 3% on average."}, "notes": ["In a magnet one shift for all transitions is crude, and those within an ion's own shell, which colour many such crystals, are missing.", "Spin–orbit coupling, which is left out, may change the gap and this spectrum.", "The onsets share the error of HSE06's gap. We have no test on such magnets, and in our tests on 44 magnetic insulators of 3d metals HSE06 missed the measured gap by 0.7 eV on average.", "Coordinates of k are in the reciprocal axes of the conventional cell.", "The remaining notes are on the crystal's structure and ground state.", "In our tests on five chlorides and bromides, the gap in r²SCAN with a U was up to 1.5 eV too narrow.", "r²SCAN+U+rVV10 can choose the wrong magnetic order, or give one to a crystal that really has none."], "caution": "The crystal's structure or ground state is in some doubt; see the notes after the results.", "structure": {"cell": {"a": 4.051, "b": 18.498, "c": 13.77}, "sites": [["Li", "4a", 0, 0.0567, 0], ["Mn", "4a", 0, 0.2927, 0.4226], ["In", "4a", 0, 0.3693, 0.1316], ["In", "4a", 0, 0.3953, 0.768], ["Br", "4a", 0, 0.0045, 0.6581], ["Br", "4a", 0, 0.1488, 0.4426], ["Br", "4a", 0, 0.1903, 0.0559], ["Br", "4a", 0, 0.2174, 0.7922], ["Br", "4a", 0, 0.4407, 0.396]], "relaxed_in": "r²SCAN+U+rVV10 (U = 1.7 eV on Mn)", "starting_structure": "a calculated one from the Alexandria database"}, "values": {"refractive_index_at_long_wavelengths": 2.19, "electronic_permittivity": 4.79, "refractive_index_at_589_nm": 2.34, "refractive_index_at_589_nm_by_polarisation": {"along a": 2.4, "along b": 2.32, "along c": 2.3}, "birefringence_at_long_wavelengths": 0.051, "birefringence_at_589_nm": 0.103, "abbe_number": null, "onset_of_direct_absorption_at_1_per_μm_eV": 2.69, "onset_above_band_gap_eV": 0.38, "onset_of_direct_absorption_at_10_per_μm_eV": 3.49, "direct_absorption_at_589_nm_per_μm": 0, "efficiency_of_an_ideal_solar_cell_0.5_μm_thick_by_direct_absorption_percent": 7.4}, "ground_state": {"method": "r²SCAN+U+rVV10", "program": "dft", "energy_above_hull_meV_per_atom": 30, "magnetic_order": "antiferromagnetic", "kind_of_order_is_decided_in_this_method": false}, "notes_on_the_results": {"notes": ["Every transition is moved up by 0.38 eV, which makes the least direct gap 2.69 eV, as in HSE06. The band gap in HSE06 is 2.31 eV, and without phonons nothing is absorbed between the two.", "The transition across r²SCAN+U+rVV10's least direct gap, at a point near k = (0.48, 0.03, 0), is allowed: its Kane energy 2|p|²/m is 2.13 eV, as a mean over polarisations (6.3 along a, 0.06 along b and 0.02 along c).", "Some polarisation reaches 1 per μm at 2.69 eV, and at 3.27 eV all of them do, a spread of 0.58 eV. By axis, it is first reached at 2.69 eV along a, 3.27 eV along b and 2.91 eV along c.", "Up to 10 eV, the mean ε₂, smoothed by 0.1 eV, has a peak of 5.9 at 5.4 eV.", "The mean index rises by 0.1737 from 656 to 486 nm, for an Abbe number of 7.7, which doesn't count, since the crystal absorbs at or near those wavelengths.", "Sunlight (AM1.5G) offers 8.8 mA/cm² above the band gap of 2.31 eV, of which a film 500 nm thick on a mirror, with no reflection at its front, absorbs 4.1 by direct transitions. With only the radiative loss of a perfect absorber with that gap, a film's efficiency would be 7.4%. With so indirect a gap a real film also absorbs with a phonon's help, as silicon does, and could be far more efficient.", "The remaining notes are on the crystal's structure and ground state.", "The magnetic order is undecided, since the lowest states are too close to rank with confidence."]}, "run_times": {"this_property": ["HSE06 single point with band energies (18 atoms, 20 k-points, bands at 6 k-points, spin-polarised): 1.9 min on 16 vCPUs (Intel Xeon).", "PBEsol+U single point (18 atoms, 10 k-points, spin-polarised): 23 s on 4 vCPUs (Intel Xeon).", "HSE06 single point (18 atoms, 20 k-points, spin-polarised): 42 s on 16 vCPUs (Intel Xeon).", "r²SCAN+U+rVV10 single point with independent-particle optics (18 atoms, 80 k-points, 181 bands, k·p interpolation between the k-points, spin-polarised): 2.9 min on 16 vCPUs (Intel Xeon).", "r²SCAN+U+rVV10 single point with independent-particle optics (18 atoms, 80 k-points, 1 k-point for the optics, 44 empty bands, spin-polarised): 2.2 min on 16 vCPUs (Intel Xeon).", "Together these used 2.1 vCPU-hours."]}}